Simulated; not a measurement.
{"material": "amorphous SiO₂/largely crystalline HfO₂ with an oxide layer of 75% Ac and 25% Pb", "family": "dipole layers between amorphous silica and largely crystalline hafnia", "design": {"dopant": "Pb", "codopant": "Ac", "share": 75}, "added_cations_1e14_per_cm2": {"Ac": 5.44, "Pb": 1.81}, "method": "Learned potentials made this structure. NEP89 quenched the two films, and PET-MAD relaxed them, and then, with every mass set to 25 u, melted the middle of the stack at 5000 K, held it at 3200 K for 4.5 ps, cooled it to 1400 K in 9 ps and then to 100 K, and relaxed it. r²SCAN at 500 eV (PAW, Γ point, dipole correction) then relaxed it for up to 12 steps, towards 0.12 eV/Å. Atoms tagged 0 stayed where the potentials put them, and those tagged 2 moved as one body. The undoped stacks' and crystalline oxides' values were calculated beforehand in the DFT code, with the same PAW files. A threshold shift is the vacuum step of a blank, which is the same stack with a layer of HfO₂, less this stack's.", "check_against_measurements": "This method missed its check: for six elements, differences between mean shifts were 0.32 V off, where 0.25 was allowed and predicting no change gives 0.44. That supports a large change's direction, and not its size. The other quantities are unchecked. No measured shift was compared for Ac. No measured shift was compared for Pb.", "limits": "There is no silicon channel, gate metal or fixed charge, and the layer was put at the interface by hand. The potentials have no explicit long-range electrostatics. PET-MAD's energies favour large dipoles more than r²SCAN's do, so it probably exaggerates differences between layers. The slab's free faces can set its gap. The melt's height is fixed by an assumed volume for each oxide, which the added thickness mostly repeats.", "note": "This is one small glass. Its step scatters from glass to glass by 0.6 to 1.2 V, depending on the layer, so only the mean of many is a prediction. A state's shares are as the DFT code divides it among the atoms, and another division would give other shares.", "zero_of_the_shifts": "The blank only adds HfO₂ to HfO₂, which should shift nothing, yet its vacuum step lies 0.26 ± 0.05 V from that of the stack with no layer, for an unknown cause. So the zero of these shifts is unsure by about that much, and those from the blank were mostly more negative than the measured ones.", "threshold_shift_of_all_cells_V": {"mean": -0.815, "standard_error": 0.072, "cells": 127, "mean_from_the_stack_with_no_layer": -0.549}, "r2SCAN": {"vacuum_step_hafnia_less_silica_eV": -0.973, "slab_gap_eV": 3.674, "highest_filled_state_shares": {"O": 0.72, "Si": 0.01, "Hf": 0.02, "Ac": 0.01, "Pb": 0.24}, "lowest_empty_state_shares": {"O": 0.43, "Si": 0.01, "Hf": 0.07, "Ac": 0.04, "Pb": 0.45}, "threshold_shift_V": 0.022, "largest_force_left_eV_per_angstrom": 0.085, "dopants": {"Ac": {"effective_coordination_number": 5.61, "oxygen_bond_angstrom": 2.552, "share_of_its_oxygens_on_Si": 0.59, "share_of_its_oxygens_on_Hf": 0.48}, "Pb": {"effective_coordination_number": 4.18, "oxygen_bond_angstrom": 2.43, "share_of_its_oxygens_on_Si": 0.44, "share_of_its_oxygens_on_Hf": 0.67}}, "Si_O_Si_bridges": 39, "oxygens_on_one_Si": 18, "O_O_bonds": 0}, "structure_from_the_learned_potentials": {"cell_angstrom": [10.5, 10.5, 30.0], "elements": "O O O O Si O O Si O O O Si O O Si O O Si O O O O O O O O O O Si O Si O Si O O Si O Si O O O O Si O Si O O Si O O Si Si Si O O Si O O O O O Si Si O Si Si O Si Si Si O O O O O O O O O O Hf Hf Hf Hf Hf O Hf O O Hf Hf O O O O O O O O Hf O O O Hf Hf O Hf O O Hf Hf O Hf O O Hf O O O O O O Hf O O Hf Hf Hf O O Hf Hf Hf O Hf O O O O O O O O O Ac Pb Ac O Pb Ac O O O Ac O O O O O O Ac O Ac", "tags": "0100001010110000100011001011011001110111011010101010100011111110001101102121212122212111221212222211221212211112222121111221121121112222111112211111111111111111111", "positions_angstrom": [[1.927, 1.31, 7.741], [7.76, 6.252, 14.992], [3.949, 4.829, 5.97], [0.362, 1.265, 5.62], [1.901, 1.433, 6.108], [4.692, 8.739, 5.486], [7.855, 6.03, 12.308], [2.369, 4.428, 6.1], [0.858, 3.576, 11.941], [0.579, 6.617, 7.543], [1.865, 4.396, 14.365], [7.976, 5.395, 10.828], [9.398, 4.539, 7.321], [5.057, 4.369, 8.17], [8.849, 8.543, 6.165], [2.846, 0.21, 5.593], [0.933, 0.202, 10.073], [0.757, 1.27, 8.857], [10.086, 7.746, 5.444], [2.122, 8.178, 5.964], [2.008, 7.845, 16.668], [8.973, 4.057, 10.948], [7.41, 8.107, 5.532], [7.438, 3.297, 8.546], [5.344, 2.656, 10.204], [5.612, 6.641, 6.779], [4.695, 8.241, 9.914], [1.266, 9.134, 12.186], [5.364, 5.053, 6.739], [10.449, 3.129, 15.501], [5.51, 1.109, 10.656], [6.166, 9.104, 7.604], [8.04, 3.655, 7.069], [3.594, 5.859, 15.671], [0.353, 5.187, 9.671], [8.844, 8.009, 9.327], [9.86, 1.13, 8.053], [3.348, 7.493, 15.744], [4.408, 0.735, 11.806], [0.492, 2.66, 9.627], [2.357, 2.89, 5.546], [7.756, 9.038, 9.962], [8.153, 5.323, 13.752], [6.804, 4.389, 6.258], [0.091, 3.887, 10.587], [1.598, 4.3, 7.555], [1.903, 0.599, 16.206], [5.981, 8.136, 6.296], [6.644, 9.09, 12.363], [1.528, 5.65, 5.345], [7.987, 0.54, 16.202], [9.491, 1.085, 6.465], [6.072, 3.79, 9.297], [8.904, 10.156, 6.014], [3.611, 9.394, 7.792], [0.962, 7.053, 6.026], [7.076, 0.877, 11.214], [10.255, 8.372, 10.04], [8.462, 6.484, 9.742], [9.286, 10.122, 11.766], [6.507, 4.916, 10.372], [7.664, 9.815, 11.38], [3.072, 4.337, 15.522], [8.875, 8.168, 7.739], [4.966, 9.235, 8.682], [0.256, 5.11, 8.059], [4.011, 3.221, 14.829], [0.326, 4.614, 14.889], [3.306, 9.262, 6.192], [0.248, 9.553, 11.035], [5.284, 0.204, 9.361], [8.444, 2.309, 6.245], [2.663, 6.625, 24.593], [0.888, 0.561, 18.723], [2.659, 1.376, 24.596], [2.453, 3.712, 16.918], [6.161, 9.065, 24.652], [9.781, 0.201, 20.835], [4.408, 1.415, 22.642], [1.111, 5.72, 18.866], [9.662, 5.254, 23.122], [4.412, 2.669, 24.226], [0.912, 7.917, 24.223], [0.721, 1.911, 17.028], [7.91, 7.918, 24.223], [9.892, 5.638, 20.954], [9.712, 4.496, 19.403], [0.691, 3.142, 18.725], [7.91, 1.418, 22.641], [0.912, 2.667, 24.224], [0.891, 1.586, 20.536], [2.662, 9.066, 24.655], [9.755, 2.866, 20.803], [0.913, 4.139, 22.835], [0.907, 1.417, 22.64], [2.662, 3.817, 24.653], [9.66, 6.622, 24.594], [7.909, 6.668, 22.639], [5.985, 5.536, 20.871], [1.071, 6.884, 20.619], [6.16, 6.624, 24.594], [9.662, 3.813, 24.647], [7.561, 3.816, 13.873], [2.664, 0.004, 23.127], [5.914, 4.307, 19.294], [6.161, 1.376, 24.596], [6.161, 5.254, 23.123], [6.987, 1.844, 16.164], [2.736, 8.012, 20.5], [4.384, 6.803, 20.537], [6.413, 9.829, 19.239], [7.911, 9.391, 22.836], [6.161, 0.004, 23.126], [9.662, 9.062, 24.647], [6.162, 3.816, 24.65], [7.938, 1.971, 20.646], [4.409, 6.666, 22.637], [4.161, 5.581, 18.94], [7.909, 0.761, 19.101], [6.097, 0.18, 21.002], [6.044, 2.748, 20.718], [4.411, 4.139, 22.836], [4.411, 7.916, 24.224], [8.625, 0.274, 14.722], [2.609, 5.47, 20.956], [7.912, 2.669, 24.224], [2.647, 4.231, 19.047], [9.513, 9.869, 18.79], [4.411, 9.389, 22.837], [2.603, 2.822, 20.498], [0.138, 7.028, 17.459], [4.333, 1.598, 20.494], [9.663, 0.004, 23.124], [0.915, 9.39, 22.837], [2.662, 5.254, 23.123], [7.911, 4.14, 22.835], [0.824, 1.137, 13.538], [5.227, 8.192, 19.337], [7.094, 9.893, 16.94], [9.058, 5.944, 18.078], [7.894, 3.628, 19.219], [9.662, 1.372, 24.596], [0.91, 6.665, 22.639], [9.825, 8.751, 16.904], [2.62, 2.323, 12.863], [4.727, 1.66, 16.628], [0.728, 9.522, 14.657], [3.043, 8.167, 14.289], [7.942, 3.913, 16.454], [6.885, 7.31, 16.993], [0.376, 8.267, 19.248], [6.283, 4.998, 17.447], [4.669, 0.416, 18.803], [9.1, 2.047, 13.122], [2.659, 0.33, 20.905], [4.398, 3.002, 18.749], [9.788, 4.965, 13.704], [4.603, 8.162, 16.483], [9.411, 0.922, 17.063], [0.334, 5.842, 15.886], [2.798, 9.381, 18.552], [8.005, 8.61, 19.124], [4.325, 8.725, 12.144]]}, "structure_after_r2SCAN": {"cell_angstrom": [10.5, 10.5, 30.0], "elements": "O O O O Si O O Si O O O Si O O Si O O Si O O O O O O O O O O Si O Si O Si O O Si O Si O O O O Si O Si O O Si O O Si Si Si O O Si O O O O O Si Si O Si Si O Si Si Si O O O O O O O O O O Hf Hf Hf Hf Hf O Hf O O Hf Hf O O O O O O O O Hf O O O Hf Hf O Hf O O Hf Hf O Hf O O Hf O O O O O O Hf O O Hf Hf Hf O O Hf Hf Hf O Hf O O O O O O O O O Ac Pb Ac O Pb Ac O O O Ac O O O O O O Ac O Ac", "tags": "0100001010110000100011001011011001110111011010101010100011111110001101102121212122212111221212222211221212211112222121111221121121112222111112211111111111111111111", "positions_angstrom": [[1.927, 1.31, 7.741], [8.361, 6.824, 14.792], [3.949, 4.829, 5.97], [0.362, 1.265, 5.62], [1.901, 1.433, 6.108], [4.692, 8.739, 5.486], [8.11, 6.243, 12.156], [2.369, 4.428, 6.1], [0.9, 3.616, 11.986], [0.579, 6.617, 7.543], [2.447, 4.97, 14.102], [8.054, 5.421, 10.772], [9.398, 4.539, 7.321], [5.057, 4.369, 8.17], [8.849, 8.543, 6.165], [2.846, 0.21, 5.593], [0.944, 0.131, 9.984], [0.757, 1.27, 8.857], [10.086, 7.746, 5.444], [2.122, 8.178, 5.964], [2.467, 8.235, 16.59], [9.038, 4.08, 10.927], [7.41, 8.107, 5.532], [7.438, 3.297, 8.546], [5.355, 2.664, 10.153], [5.612, 6.641, 6.779], [4.739, 8.104, 9.776], [1.325, 9.07, 12.08], [5.364, 5.053, 6.739], [11.061, 3.554, 15.061], [5.538, 1.163, 10.717], [6.166, 9.104, 7.604], [8.04, 3.655, 7.069], [4.167, 6.353, 15.52], [0.421, 5.184, 9.663], [8.839, 7.985, 9.318], [9.86, 1.13, 8.053], [3.791, 7.96, 15.629], [4.482, 0.924, 11.927], [0.521, 2.644, 9.661], [2.357, 2.89, 5.546], [7.767, 9.019, 9.954], [8.717, 5.81, 13.611], [6.804, 4.389, 6.258], [0.174, 3.902, 10.607], [1.598, 4.3, 7.555], [2.479, 1.32, 15.706], [5.981, 8.136, 6.296], [6.66, 9.177, 12.338], [1.528, 5.65, 5.345], [8.484, 0.868, 16.025], [9.491, 1.085, 6.465], [6.091, 3.817, 9.304], [8.904, 10.156, 6.014], [3.611, 9.394, 7.792], [0.962, 7.053, 6.026], [7.134, 0.921, 11.139], [10.254, 8.303, 10.034], [8.463, 6.422, 9.572], [9.335, 10.13, 11.694], [6.56, 4.894, 10.428], [7.703, 9.847, 11.354], [3.61, 4.855, 15.313], [8.875, 8.168, 7.739], [4.966, 9.235, 8.682], [0.256, 5.11, 8.059], [4.571, 3.716, 14.71], [0.871, 5.11, 14.569], [3.306, 9.262, 6.192], [0.261, 9.519, 10.982], [5.187, 0.125, 9.534], [8.444, 2.309, 6.245], [3.281, 7.108, 24.375], [1.482, 1.01, 18.404], [3.277, 1.859, 24.378], [2.941, 4.241, 16.69], [6.779, 9.549, 24.434], [10.478, 0.573, 20.621], [5.026, 1.899, 22.424], [1.662, 6.135, 18.687], [10.279, 5.737, 22.904], [5.029, 3.152, 24.008], [1.53, 8.401, 24.006], [1.235, 2.383, 16.723], [8.528, 8.402, 24.005], [10.502, 6.066, 20.773], [10.285, 4.905, 19.237], [1.232, 3.567, 18.482], [8.528, 1.901, 22.423], [1.529, 3.151, 24.006], [1.466, 2.013, 20.275], [3.28, 9.549, 24.437], [10.322, 3.263, 20.602], [1.53, 4.623, 22.618], [1.525, 1.9, 22.422], [3.279, 4.3, 24.435], [10.278, 7.106, 24.376], [8.526, 7.151, 22.421], [6.586, 6.02, 20.645], [1.673, 7.322, 20.409], [6.777, 7.108, 24.376], [10.279, 4.297, 24.429], [8.254, 4.292, 13.947], [3.281, 0.487, 22.909], [6.484, 4.79, 19.053], [6.779, 1.859, 24.378], [6.779, 5.738, 22.905], [7.616, 2.24, 15.78], [3.325, 8.456, 20.302], [4.982, 7.259, 20.322], [7.009, 10.308, 19.046], [8.528, 9.874, 22.618], [6.779, 0.488, 22.908], [10.28, 9.546, 24.429], [6.78, 4.299, 24.432], [8.44, 2.453, 20.438], [5.027, 7.149, 22.419], [4.74, 6.054, 18.713], [8.567, 1.231, 18.915], [6.762, 0.738, 20.801], [6.567, 3.272, 20.513], [5.029, 4.622, 22.618], [5.028, 8.4, 24.006], [8.945, 0.278, 14.592], [3.223, 5.925, 20.747], [8.529, 3.152, 24.006], [3.219, 4.686, 18.786], [10.106, 10.268, 18.624], [5.029, 9.872, 22.619], [3.165, 3.283, 20.232], [0.636, 7.401, 17.311], [4.899, 2.088, 20.266], [10.28, 0.487, 22.906], [1.533, 9.874, 22.619], [3.279, 5.737, 22.906], [8.528, 4.624, 22.617], [0.88, 1.157, 13.321], [5.812, 8.679, 19.166], [7.522, 10.391, 16.905], [9.571, 6.333, 17.945], [8.446, 4.078, 19.07], [10.279, 1.855, 24.378], [1.528, 7.148, 22.421], [10.185, 9.058, 16.76], [2.762, 2.459, 13.139], [5.305, 2.161, 16.343], [0.867, 9.649, 14.483], [3.334, 8.552, 14.191], [8.608, 4.302, 16.309], [7.412, 7.782, 16.764], [0.947, 8.688, 19.053], [6.888, 5.384, 17.18], [5.262, 0.909, 18.633], [9.253, 2.174, 13.051], [3.252, 0.805, 20.696], [4.973, 3.48, 18.49], [10.369, 5.697, 13.436], [5.02, 8.691, 16.355], [9.969, 1.284, 16.732], [0.826, 6.185, 15.748], [3.431, 9.823, 18.361], [8.583, 9.076, 19.021], [4.272, 8.848, 11.951]]}, "run_times": ["melt and quench of 2 cells with the learned potential PET-MAD, 64 runs (163 atoms): 2,033 to 6,212 s each on 4 vCPUs (AMD EPYC, Intel Xeon).", "r²SCAN relaxation, 128 runs (163 atoms): 341 to 1,994 s each on 16 vCPUs (AMD EPYC, Intel Xeon).", "HSE06 single point, 4 runs (163 atoms): 802 to 1,280 s each on 16 vCPUs (AMD EPYC, Intel Xeon)."]}